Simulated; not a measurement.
{"formula": "CuTaO3", "space_group": "C2/m", "property": "band gap under pressure", "method": {"name": "r²SCAN, from cells of slightly less and more volume with the shape and atoms relaxed, at 0 K", "program": "dft", "known_error": "In our tests of r²SCAN on nine mostly stiff crystals without moments, the gap's dE/d ln V was on average 1.0 eV from the measured one and its dE/dP 7 meV per GPa, though a soft crystal's error per GPa can be many times that."}, "notes": ["The slopes leave out spin–orbit coupling, which can change them.", "The remaining notes are on the crystal's structure and ground state.", "r²SCAN binds monovalent Cu in oxides too weakly against divalent Cu and the metal, by about 0.1 eV for each Cu atom in our test against measurement. So it makes Cu₂O unstable against CuO and Cu, though the real one is stable.", "r²SCAN puts Cu's and Ag's filled d levels too high, so such a compound's gap is typically 0.8 to 1.5 eV too narrow, and can close."], "caution": "Some of these results are doubtful; see the notes after them.", "structure": {"cell": {"a": 9.523, "b": 8.534, "c": 6.762, "beta": 90.21}, "sites": [["Cu", "4g", 0, 0.1542, 0], ["Cu", "4i", 0.2187, 0, 0.2034], ["Ta", "4h", 0, 0.2005, 0.5], ["Ta", "4i", 0.252, 0, 0.7294], ["O", "4i", 0.1287, 0, 0.4431], ["O", "4i", 0.3185, 0, 0.9793], ["O", "8j", 0.0958, 0.1631, 0.7588], ["O", "8j", 0.1312, 0.3386, 0.3915]], "relaxed_in": "r²SCAN", "starting_structure": "a calculated one from the Materials Project"}, "values": {"gap_slope_with_pressure_meV_per_GPa": 20.9, "gap_slope_with_log_volume_eV": -0.92, "least_direct_gap_slope_with_log_volume_eV": -0.7, "hydrostatic_bulk_modulus_GPa": 43.9}, "ground_state": {"method": "r²SCAN", "program": "dft", "energy_above_hull_meV_per_atom": 42, "band_gap_eV": 1.79, "band_gap_with_spin_orbit_eV": 1.75, "magnetic_order": "none"}, "notes_on_the_results": {"notes": ["With 2% less and more volume (steps of 0.02 in ln V), and the shape and atoms relaxed, the pressure changes by +0.89 and −0.87 GPa, which is a bulk modulus of 43.9 GPa. Each 1% of volume changes a by 0.30%, b by 0.28% and c by 0.43%, and the angles too.", "The r²SCAN gap changes by +20 meV when squeezed and by −16 meV when stretched, so dE/d ln V is −0.92 eV and dE/dP is 20.9 meV per GPa.", "The least direct gap changes by +15 meV when squeezed and by −12 meV when stretched, so its dE/d ln V is −0.70 eV and its dE/dP is 15.9 meV per GPa.", "A slope of under 1 eV in the volume is within the method's error, so even its sign is unsure.", "The remaining notes are on the crystal's structure and ground state.", "Learned potentials relaxed some other structures of this formula and put them higher, and DFT didn't calculate them, so one may still be lower."]}, "run_times": {"this_property": ["r²SCAN relaxation in a fixed cell, 9 runs (20 atoms, 144 k-points): from 16 s (2 steps) to 42 s (6 steps) on 16 vCPUs (AMD EPYC), summing to 4.1 min.", "r²SCAN single point with band energies, 3 runs (20 atoms, 36 k-points): from 9 s to 13 s (both of those: bands at 44 k-points) on 16 vCPUs (AMD EPYC), summing to 33 s.", "Together these used 74 vCPU-minutes."]}}